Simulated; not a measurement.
{"formula": "Ba6Te5Se", "space_group": "C2/m", "property": "band gap", "method": {"name": "HSE06, without phonons or spin–orbit coupling, but for the values that name the coupling", "program": "dft", "known_error": "In our tests on 150 semiconductors to which it gave 1 to 4 eV, HSE06 missed the measured gap by 0.3 eV on average, and was up to about 1 eV too narrow in ionic ones."}, "notes": ["The change that spin–orbit coupling makes to the gap is from HSE06 made self-consistent with it.", "In our tests on 16 gaps under 4 eV, HSE06 with the coupling was 0.2 eV narrower than measured on average, and it can be 1 eV narrower in an ionic crystal.", "Coordinates of k are in the reciprocal axes of the conventional cell."], "values": {"band_gap_eV": 2.34, "gap_type": "indirect", "valence_top_at": "Γ", "conduction_bottom_at": "zone-boundary point k = (0.5, 0.5, −0.5)", "least_direct_gap_eV": 2.68, "least_direct_gap_at": "zone-boundary point k = (0, 1, 0)", "band_gap_with_spin_orbit_eV": 2.06, "least_direct_gap_with_spin_orbit_eV": 2.44}, "structure": {"cell": {"a": 8.513, "b": 14.741, "c": 8.51, "beta": 109.49}, "sites": [["Ba", "4i", 0.2583, 0, 0.745], ["Ba", "8j", 0.2434, 0.3381, 0.7448], ["Te", "2a", 0, 0, 0], ["Te", "4g", 0, 0.3308, 0], ["Te", "4h", 0, 0.1664, 0.5], ["Se", "2d", 0, 0.5, 0.5]], "relaxed_in": "r²SCAN+rVV10", "starting_structure": "a calculated one from the Alexandria database"}, "ground_state": {"method": "r²SCAN+rVV10", "program": "dft", "energy_above_hull_meV_per_atom": 9, "band_gap_eV": 1.94, "band_gap_with_spin_orbit_eV": 1.69, "magnetic_order": "none"}, "run_times": {"this_property": ["HSE06 single point with band energies (12 atoms, 3×3×3 k-mesh, bands at 5 k-points): 28 s on 32 vCPUs (AMD EPYC).", "HSE06 single point (12 atoms, 8 k-points): 17 s on 16 vCPUs (AMD EPYC).", "HSE06+SOC single point (12 atoms, 8 k-points): 1.7 min on 16 vCPUs (AMD EPYC).", "Together these used 46 vCPU-minutes."]}}